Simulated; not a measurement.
{"formula": "LuFeO3", "space_group": "Pnma", "property": "relaxed structure and ground state", "method": {"name": "optB86b-vdW", "program": "VASP 6.6.1", "in_general": "The crystal is relaxed with density functional theory in VASP, a plane-wave PAW code, using optB86b-vdW, a nonlocal van der Waals functional, with spin. DFT starts from a learned potential's guess (PET-MAD or PET-OMat) where that lies near the starting structure, and from the starting structure too where the guess goes far. A few collinear magnetic orders are tried wherever a moment survives, and the relaxation keeps the starting symmetry unless such an order lowers it. All this is at 0 K, for perfectly ordered crystals, without zero-point energy, spin–orbit coupling or a Hubbard U. VASP gives the energies, forces and stresses, and our own optimiser moves the atoms and the cell, with the stress corrected for the finite cutoff.", "caveats": ["This functional's exchange is a GGA's, which makes a magnetic insulator's gap far too narrow, or closes it. In our test rev-vdW-DF2 gave NiCl₂ 1.0 eV, where HSE06 gave 4.2."]}, "notes": ["This functional's exchange is a GGA's, which makes a magnetic insulator's gap far too narrow, or closes it. In our test rev-vdW-DF2 gave NiCl₂ 1.0 eV, where HSE06 gave 4.2."], "values": {"volume_Å3_per_atom": 10.88, "density_g_per_cm3": 8.51, "band_gap_eV": 0.51, "least_direct_gap_eV": 0.51, "magnetic_order": "antiferromagnetic", "net_spin_moment_μB_per_formula_unit": 0.0, "largest_atomic_spin_moment_μB": 3.5}, "structure": {"cell": {"a": 5.589, "b": 7.531, "c": 5.172}, "sites": [["Lu", "4c", 0.077, 0.25, 0.4763], ["Fe", "4a", 0, 0, 0], ["O", "4c", 0.4545, 0.25, 0.6234], ["O", "8d", 0.1912, 0.562, 0.6879]], "relaxed_in": "optB86b-vdW", "starting_structure": "a measured one from the Crystallography Open Database", "before_relaxation": {"space_group": "Pnma", "cell": {"a": 5.547, "b": 7.565, "c": 5.213}, "sites": [["Lu", "4c", 0.0715, 0.25, 0.48], ["Fe", "4a", 0, 0, 0], ["O", "4c", 0.4539, 0.25, 0.6199], ["O", "8d", 0.1929, 0.5621, 0.6893]]}}, "measured": ["Measured at an unlisted temperature: a = 5.547 Å, b = 7.565 Å and c = 5.213 Å (Marezio et al., Acta Crystallographica B 26, 2008, 1970; COD 2107090). The relaxed volume is 0.5% smaller. In the measured cell, the relaxed fractional coordinates put every atom within 0.04 Å of its measured place."], "notes_on_the_results": {"notes": ["Relaxed LuFeO₃: space group Pnma, 20 atoms in the primitive cell, 10.88 Å³ per atom, 8.51 g/cm³", "Neighbours: Lu has 8 O at 2.18 to 2.67 Å [1 more O at 3.18 Å]. Fe has 6 O (2 at 1.99, 2 at 2.00 and 2 at 2.03 Å) [FeO₆ octahedron]. O1 has 2 Fe at 2.00 Å and 2 Lu at 2.18 and 2.24 Å. O2 has 2 Fe at 1.99 and 2.03 Å and 3 Lu (1 at 2.23, 1 at 2.43 and 1 at 2.67 Å). The shortest Lu–Fe distance is 3.03 Å, Lu–Lu 3.65 Å and Fe–Fe 3.77 Å.", "Elemental Fe couldn't be calculated in optB86b-vdW, so there is no formation energy.", "Magnetism: antiferromagnetic, with no net moment. Spins are opposed in all of the Fe–Fe pairs at 3.77 Å and in all at 3.81 Å. The spins form alternating (110) layers, 2.2 Å apart. The pairs that O bridges at over 140° are Fe–O–Fe at 3.81 Å (142°), all opposed. The moments within atomic spheres, whose radii are about 0.4 of each atom's shortest bond and so grow with it, are Fe ±3.50 μB.", "This is the lowest state found from 30 collinear starts. On one structure close to the final one, rougher runs with fewer k-points give the states these energies in meV per Fe, by the share of Fe–Fe pairs that are opposed: this order (all at 3.77 Å and all at 3.81 Å), −215; none at 3.77 Å and all at 3.81 Å, −128; half at 3.77 Å and half at 3.81 Å, −69; none at 3.77 Å and half at 3.81 Å, −54; parallel, 0. With each relaxed and with the full k-points, this state lies 151 meV per Fe below parallel spins. The list leaves out further states, from −40 up. In the list, the states at −128, −69, −54 and 0 are metals.", "Band gap (optB86b-vdW): 0.51 eV, direct, at the zone-boundary point k = (0, 0.5, 0.5). Here k is in the reciprocal axes of the conventional cell."]}, "run_times": {"this_calculation": ["VASP, optB86b-vdW single point, 41 runs: from 88 s (20 atoms, 72 k-points, light settings) to 2.3 h (40 atoms, 36 k-points, spin-polarised, light settings) on 32 vCPUs, summing to 7.7 h.", "The learned potential PET-OMat, finite-difference Hessian to precondition DFT's relaxation, 7 runs: from 11 s (20 atoms) to 18 s (40 atoms) on 4 vCPUs (AMD EPYC), summing to 1.7 min.", "VASP, optB86b-vdW relaxation, 7 runs (spin-polarised): from 11 min (20 atoms, 54 k-points, 5 steps) to 2.8 h (40 atoms, 48 k-points, 11 steps) on 32 vCPUs, summing to 6.1 h.", "VASP, optB86b-vdW single point with band energies (20 atoms, 96 k-points, bands at 232 k-points, spin-polarised): 40 min on 32 vCPUs (AMD EPYC).", "Together these used 463 vCPU-hours."]}}